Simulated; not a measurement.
{"formula": "CsTcBr6", "space_group": "C2/m", "property": "orbital make-up of the electronic states", "method": {"name": "r²SCAN+rVV10, with Löwdin's projections of the states", "program": "our DFT code", "known_error": "In our tests on 61 crystals, our DFT code and VASP agreed within 0.05 eV on a centre and 1 point on a share nine times in ten, but another choice of orbitals often changes a share by 10 to 60% of itself, and typically moves a centre by 0.1 eV, or by 0.3 for an early metal's d and 0.7 for a metal's p."}, "notes": ["Our DFT code projects the states on free atoms' orbitals, made orthogonal by Löwdin's method, and our own script averages over energy, so counts and shares are approximate.", "A shell's centre is the mean energy of the middle 80% of its filled states, over all its element's atoms, and its marks are the means around their 10% and 90% points. Its count includes its share of the bonds, so a formally empty shell has one too.", "Energies are from the Fermi level, and states are counted down to −12 eV, or −17 for Cs 5p and Br 4p. A shell may have gaps between its marks, so its centre is a mean and needn't be a level. Weight in a distant band can pull a mark far out, and the centre too.", "Densities of states are of both spins, and are converged to about 5%, except beside narrow peaks and in dips. Those at the Fermi level are averaged over about 0.1 eV, so beside a steep edge they take in its tail.", "The empty d shell of Cs isn't projected on, though those of Ca, Sr and Ba are. So the other atoms' figures take in part of that weight, and can read up to about a fifth higher than they would beside one of those three.", "The rest of the states lies in shells that aren't named, such as most elements' outer s, or in no orbital, as between the atoms. Most metals' empty p shells aren't projected on, so their neighbours' counts and shares take in part of that weight.", "These states are calculated without spin–orbit coupling, which would split Br 4p and Cs 5p.", "The remaining notes are on the crystal's structure and ground state.", "Without a U, r²SCAN+rVV10 can turn an insulating oxide or halide with moments into a metal.", "r²SCAN+rVV10 can give a metal moments that are too large, or that the real one lacks, and can choose the wrong order."], "values": {"filled_shells": {"Cs 5p": {"electrons_per_atom": 6.0, "centre_eV": -6.86, "lower_mark_eV": -6.9, "upper_mark_eV": -6.7}, "Tc 4d": {"electrons_per_atom": 5.3, "centre_eV": -2.93, "lower_mark_eV": -4.0, "upper_mark_eV": -0.4}, "Br 4p": {"electrons_per_atom": 5.3, "centre_eV": -1.79, "lower_mark_eV": -3.8, "upper_mark_eV": -0.4}}, "states_at_the_fermi_level_per_eV_per_atom": 0.54, "mean_states_per_eV_per_atom_in_ranges_from_the_fermi_level": {"−1.5 to 0 eV": 1.45, "−0.3 to 0 eV": 0.95, "0 to 0.3 eV": 0.28, "0 to 1.5 eV": 0.11}, "shares_at_the_fermi_level_percent": {"Br 4p": 81, "Tc 4d": 18, "the rest": 1}, "states_at_the_fermi_level_per_eV_per_atom_of_its_element": {"Tc 4d": 0.79, "Br 4p": 0.58}}, "structure": {"cell": {"a": 10.857, "b": 6.996, "c": 8.914, "beta": 126.31}, "sites": [["Cs", "2a", 0, 0, 0], ["Tc", "2d", 0, 0.5, 0.5], ["Br", "4i", 0.2812, 0, 0.5212], ["Br", "8j", 0.1294, 0.2488, 0.7465]], "relaxed_in": "r²SCAN+rVV10", "starting_structure": "a calculated one from the Alexandria database"}, "ground_state": {"method": "r²SCAN+rVV10", "program": "our DFT code", "energy_above_hull_meV_per_atom": 97, "magnetic_order": "ferromagnetic"}, "notes_on_the_results": {"notes": ["Within 1.5 eV of the Fermi level the density of states, per eV and atom and averaged over about 0.1 eV, is highest (2.13) at −0.55 eV. It stays above half of that from −1.68 to −0.18 eV, which reaches beyond those 1.5 eV. Unaveraged, it is under 0.002, as in a gap or a very light band, from about +0.68 to +1.38 eV."]}, "run_times": {"this_property": ["Our DFT code, r²SCAN+rVV10 single point with density of states (8 atoms, 7×7×7 k-mesh, 12×12×12 k-mesh for the density of states, spin-polarised): 2.2 min on 16 vCPUs (Intel Xeon)."]}}